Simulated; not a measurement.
{"pair": "Zr–Ba", "atomic_numbers": [40, 56], "series": ["Short-range repulsion between Zr and another atom", "Short-range repulsion between Ba and another atom"], "about": "The energy of two neutral atoms as they're pushed together, over that of the separate atoms in the same method. It sets how an ion scatters and slows in plasma etching, sputtering and implantation. Each value is that of the lowest electronic state found with the nuclei at rest. A real collision can be too fast to stay in that state, and can eject electrons, and in a solid the neighbours change the last few eV.", "method": "All-electron calculations in PySCF, spin-unrestricted, with scalar relativity (spin-free X2C), Gaussian nuclei, density fitting and no spin–orbit coupling. The basis is Dyall's uncontracted all-electron triple-zeta one, to which we added even-tempered diffuse functions, and d and f functions in its gaps. It has no counterpoise correction. Of the functionals, r²SCAN is the main one, and only ωB97M-V has a term for dispersion.", "search": "At each distance r²SCAN searched the spins and the numbers of filled σ, π, δ and φ orbitals, in the like double-zeta basis, with real orbitals and the symmetry C2v. It moved one electron at a time, tried the neighbouring distances' configurations and orbitals, and tried opposite spins on the two atoms. The other methods ranked up to twelve of its configurations within 2 eV of its lowest, in that basis. Its own lowest few and each of theirs were then run in the triple-zeta basis, where each method gives its lowest. They all start from r²SCAN's orbitals, so they can miss a state that it puts higher or lacks, as where Hartree–Fock would part the two spins further, or slide into another of the same symmetry. No solution's stability was tested, so one may be a saddle point, and too high. For each free atom, up to eight within 2 eV were run in every method. A d-block atom was also run from every high-spin filling of its s and d orbitals, and of their hybrids. Under about 100 eV, Hartree–Fock then made a like search of its own for the pair, and gives the lower of its two results. MP2 and CCSD(T) weren't run on that search's states.", "correlated_methods": "CCSD(T) is unrestricted MP2 in the triple-zeta basis, plus the difference between CCSD(T) and MP2 in the double-zeta one, without its highest empty orbitals. For the pair it's the lowest over the configurations that are lowest in r²SCAN, ωB97M-V or MP2. A run with an amplitude over 0.6 has broken down, and isn't counted, for the pair or for an atom. CCSD(T) also needs the same Hartree–Fock determinant in both bases. So under 100 eV it isn't given where a jump in the difference between their MP2 correlation energies suggests otherwise, as at about 0.2% of points. MP2 and CCSD(T) correlate the outer 32 of the 96 electrons, and are given only at distances where a gap still lies between those and the rest. In MP2 tests of four heavy pairs that freeze shallow shells, that raised the repulsion by up to 4% at 20 to 110 eV, and by up to 16% at a few eV.", "formulas": "ZBL, Kr–C and Molière aren't calculations of this pair. They're the general screened Coulomb formulas that simulators of sputtering and implantation use, with the last two on Firsov's screening length, as in SDTrimSP's manual (Mutzke et al., report IPP 2019-02).", "numerical_checks": "A sample of 89 pairs was searched again, about twice as widely. Atoms with open d shells are the hardest to search, and there is one such atom in 39 of those pairs, and two in 14. Of the sample's 1845 distances, the second search was over 0.05 eV lower at 5 (at worst by 0.08 eV, for Mg–La at 2.2 Å, or 4% of its energy of 2.11 eV), and the first at 4 (at worst by 0.12 eV, for Br–Zr at 2 Å, or 7.1% of its energy of -1.67 eV). At 24 test geometries of 12 pairs, a much finer grid, exact integrals on the same density, and dropping fewer nearly dependent functions each moved r²SCAN's repulsion by at most 0.004 eV, and at most 0.7%.", "lab_check": "This sort of pair hasn't been checked against measurements, which we have only for pairs of noble gases. Pairs of noble gases missed our check against 26 curves of 14 pairs, which were fitted to the scattering of fast beams between 1954 and 1974, and mostly come from one review (Leonas, Sov. Phys. Usp. 15, 266 (1973)). At the middles of those curves, from 0.4 to 78 eV, r²SCAN's closest approach is off by a mean 5.4% (the mark was 5%, the signed mean is +3.7% and the worst 13%), CCSD(T)'s by 5.4% and the ZBL formula's by 9.7%. In its changes between pairs, of a mean 0.61 Å, r²SCAN is off by 21% (the mark was a third), with the right sign in 219 of the 222 over 0.1 Å.", "doubts": ["CCSD(T) puts the free Zr atom's configuration that is lowest in r²SCAN 0.7 eV over another. So the two methods' curves end in unlike atoms, and r²SCAN's last few eV are less sure, as are the formulas' errors against them.", "Some of these results are doubtful; see the notes after them."], "free_atoms_in_r²SCAN": {"Zr": {"spin": 4, "highest_filled_level_eV": -3.19, "spin_in_other_methods": {"LDA": 2, "ωB97M-V": 2, "Hartree–Fock": 2, "MP2": 2, "CCSD(T)": 2}}, "Ba": {"spin": 0, "highest_filled_level_eV": -3.21}}, "energies_eV": [{"distance_Å": 0.35, "r²SCAN": 8507.2, "LDA": 8483.3, "PBE0": 8502.8, "ωB97M-V": 8508.4, "Hartree–Fock": 8527.2, "MP2": 8519.8, "CCSD(T)": 8521.6, "ZBL": 8764.5, "Kr–C": 8158.2, "Molière": 9170.8}, {"distance_Å": 0.4, "r²SCAN": 5843.8, "LDA": 5824.0, "PBE0": 5841.3, "ωB97M-V": 5845.8, "Hartree–Fock": 5864.7, "MP2": 5855.7, "CCSD(T)": 5857.9, "ZBL": 6054.2, "Kr–C": 5601.9, "Molière": 6584.0}, {"distance_Å": 0.45, "r²SCAN": 4200.6, "LDA": 4183.7, "PBE0": 4199.0, "ωB97M-V": 4203.0, "Hartree–Fock": 4220.4, "MP2": 4213.0, "CCSD(T)": 4215.0, "ZBL": 4299.7, "Kr–C": 3949.0, "Molière": 4829.3}, {"distance_Å": 0.5, "r²SCAN": 3120.7, "LDA": 3105.7, "PBE0": 3119.7, "ωB97M-V": 3123.2, "Hartree–Fock": 3140.0, "MP2": 3132.8, "CCSD(T)": 3134.8, "ZBL": 3123.2, "Kr–C": 2845.2, "Molière": 3598.4}, {"distance_Å": 0.6, "r²SCAN": 1792.7, "LDA": 1780.6, "PBE0": 1791.6, "ωB97M-V": 1794.4, "Hartree–Fock": 1810.9, "MP2": 1800.7, "CCSD(T)": 1802.9, "ZBL": 1736.6, "Kr–C": 1555.9, "Molière": 2065.7}, {"distance_Å": 0.7, "r²SCAN": 1044.8, "LDA": 1035.1, "PBE0": 1044.5, "ωB97M-V": 1047.0, "Hartree–Fock": 1061.3, "MP2": 1050.5, "CCSD(T)": 1053.2, "ZBL": 1017.8, "Kr–C": 897.2, "Molière": 1223.1}, {"distance_Å": 0.8, "r²SCAN": 636.6, "LDA": 629.0, "PBE0": 636.8, "ωB97M-V": 638.8, "Hartree–Fock": 651.1, "MP2": 641.6, "CCSD(T)": 643.7, "ZBL": 620.3, "Kr–C": 537.7, "Molière": 740.0}, {"distance_Å": 0.9, "r²SCAN": 409.8, "LDA": 403.7, "PBE0": 410.5, "ωB97M-V": 412.1, "Hartree–Fock": 423.4, "MP2": 412.3, "CCSD(T)": 416.8, "ZBL": 389.9, "Kr–C": 331.4, "Molière": 454.9}, {"distance_Å": 1.0, "r²SCAN": 273.1, "LDA": 267.9, "PBE0": 273.8, "ωB97M-V": 275.1, "Hartree–Fock": 285.9, "MP2": 276.0, "CCSD(T)": 278.9, "ZBL": 251.5, "Kr–C": 208.6, "Molière": 283.2}, {"distance_Å": 1.1, "r²SCAN": 184.8, "LDA": 180.2, "PBE0": 185.2, "ωB97M-V": 186.5, "Hartree–Fock": 196.1, "MP2": 187.4, "CCSD(T)": 189.6, "ZBL": 165.9, "Kr–C": 133.4, "Molière": 178.1}, {"distance_Å": 1.2, "r²SCAN": 125.5, "LDA": 121.5, "PBE0": 125.8, "ωB97M-V": 127.0, "Hartree–Fock": 135.3, "MP2": 127.5, "CCSD(T)": 129.4, "ZBL": 111.6, "Kr–C": 86.3, "Molière": 112.9}, {"distance_Å": 1.3, "r²SCAN": 85.72, "LDA": 82.72, "PBE0": 86.02, "ωB97M-V": 87.38, "Hartree–Fock": 93.76, "MP2": 87.61, "CCSD(T)": 89.2, "ZBL": 76.5, "Kr–C": 56.36, "Molière": 72.11}, {"distance_Å": 1.4, "r²SCAN": 57.94, "LDA": 55.19, "PBE0": 58.01, "ωB97M-V": 59.2, "Hartree–Fock": 64.71, "MP2": 59.18, "CCSD(T)": 60.64, "ZBL": 53.31, "Kr–C": 37.09, "Molière": 46.32}, {"distance_Å": 1.5, "r²SCAN": 38.81, "LDA": 36.47, "PBE0": 38.85, "ωB97M-V": 39.97, "Hartree–Fock": 44.75, "MP2": 39.79, "CCSD(T)": 41.14, "ZBL": 37.71, "Kr–C": 24.56, "Molière": 29.9}, {"distance_Å": 1.6, "r²SCAN": 25.84, "LDA": 23.81, "PBE0": 25.87, "ωB97M-V": 26.94, "Hartree–Fock": 31.15, "MP2": 26.6, "CCSD(T)": 27.86, "ZBL": 27.04, "Kr–C": 16.34, "Molière": 19.39}, {"distance_Å": 1.8, "r²SCAN": 10.88, "LDA": 9.313, "PBE0": 10.93, "ωB97M-V": 11.9, "Hartree–Fock": 15.25, "MP2": 11.45, "CCSD(T)": 12.47, "ZBL": 14.41, "Kr–C": 7.328, "Molière": 8.248}, {"distance_Å": 2.0, "r²SCAN": 3.976, "LDA": 2.508, "PBE0": 4.061, "ωB97M-V": 4.621, "Hartree–Fock": 7.43, "MP2": 4.242, "CCSD(T)": 5.057, "ZBL": 7.989, "Kr–C": 3.329, "Molière": 3.552}, {"distance_Å": 2.2, "r²SCAN": 0.871, "LDA": -0.501, "PBE0": 0.846, "ωB97M-V": 1.345, "Hartree–Fock": 3.63, "MP2": 0.93, "CCSD(T)": 1.543, "ZBL": 4.564, "Kr–C": 1.528, "Molière": 1.545}, {"distance_Å": 2.4, "r²SCAN": -0.59, "LDA": -1.517, "PBE0": -0.359, "ωB97M-V": 0.159, "Hartree–Fock": 1.725, "MP2": 0.466, "CCSD(T)": 0.335, "ZBL": 2.667, "Kr–C": 0.708, "Molière": 0.678}, {"distance_Å": 2.6, "r²SCAN": -1.171, "LDA": -1.853, "PBE0": -0.959, "ωB97M-V": -0.187, "Hartree–Fock": 0.734, "MP2": 0.269, "CCSD(T)": -0.028, "ZBL": 1.586, "Kr–C": 0.33, "Molière": 0.299}], "closest_approach": {"about": "The turning point of a head-on collision with that energy in the centre-of-mass frame, by interpolating each method's energies.", "values": [{"energy_eV": 1, "distance_Å": {"r²SCAN": 2.188, "LDA": 2.077, "PBE0": 2.184, "ωB97M-V": 2.239, "Hartree–Fock": 2.531, "MP2": 2.186, "CCSD(T)": 2.265, "ZBL": 2.782, "Kr–C": 2.31, "Molière": 2.305}, "formulas'_errors_in_%_of_r²SCAN's_distance": {"ZBL": 27.2, "Kr–C": 5.6, "Molière": 5.4}, "of_the_methods_but_Hartree–Fock": {"spread_in_%_of_r²SCAN's_distance": 8.6, "against_ZBL": "all stop the atoms closer together"}}, {"energy_eV": 3, "distance_Å": {"r²SCAN": 2.048, "LDA": 1.978, "PBE0": 2.049, "ωB97M-V": 2.077, "Hartree–Fock": 2.253, "MP2": 2.048, "CCSD(T)": 2.094, "ZBL": 2.356, "Kr–C": 2.027, "Molière": 2.04}, "formulas'_errors_in_%_of_r²SCAN's_distance": {"ZBL": 15.0, "Kr–C": -1.0, "Molière": -0.4}, "of_the_methods_but_Hartree–Fock": {"spread_in_%_of_r²SCAN's_distance": 5.6, "against_ZBL": "all stop the atoms closer together"}}, {"energy_eV": 10, "distance_Å": {"r²SCAN": 1.818, "LDA": 1.786, "PBE0": 1.82, "ωB97M-V": 1.839, "Hartree–Fock": 1.917, "MP2": 1.83, "CCSD(T)": 1.852, "ZBL": 1.923, "Kr–C": 1.722, "Molière": 1.755}, "formulas'_errors_in_%_of_r²SCAN's_distance": {"ZBL": 5.7, "Kr–C": -5.3, "Molière": -3.5}, "of_the_methods_but_Hartree–Fock": {"spread_in_%_of_r²SCAN's_distance": 3.6, "against_ZBL": "all stop the atoms closer together"}}, {"energy_eV": 30, "distance_Å": {"r²SCAN": 1.564, "LDA": 1.546, "PBE0": 1.564, "ωB97M-V": 1.573, "Hartree–Fock": 1.61, "MP2": 1.571, "CCSD(T)": 1.581, "ZBL": 1.568, "Kr–C": 1.451, "Molière": 1.499}, "formulas'_errors_in_%_of_r²SCAN's_distance": {"ZBL": 0.3, "Kr–C": -7.2, "Molière": -4.1}, "of_the_methods_but_Hartree–Fock": {"spread_in_%_of_r²SCAN's_distance": 2.2, "against_ZBL": "they disagree on the sign"}}, {"energy_eV": 100, "distance_Å": {"r²SCAN": 1.26, "LDA": 1.251, "PBE0": 1.261, "ωB97M-V": 1.264, "Hartree–Fock": 1.282, "MP2": 1.265, "CCSD(T)": 1.269, "ZBL": 1.229, "Kr–C": 1.166, "Molière": 1.227}, "formulas'_errors_in_%_of_r²SCAN's_distance": {"ZBL": -2.5, "Kr–C": -7.4, "Molière": -2.6}, "of_the_methods_but_Hartree–Fock": {"spread_in_%_of_r²SCAN's_distance": 1.5, "against_ZBL": "all stop the atoms farther apart"}}, {"energy_eV": 300, "distance_Å": {"r²SCAN": 0.976, "LDA": 0.972, "PBE0": 0.977, "ωB97M-V": 0.978, "Hartree–Fock": 0.987, "MP2": 0.979, "CCSD(T)": 0.982, "ZBL": 0.959, "Kr–C": 0.921, "Molière": 0.988}, "formulas'_errors_in_%_of_r²SCAN's_distance": {"ZBL": -1.8, "Kr–C": -5.7, "Molière": 1.2}, "of_the_methods_but_Hartree–Fock": {"spread_in_%_of_r²SCAN's_distance": 1.0, "against_ZBL": "all stop the atoms farther apart"}}, {"energy_eV": 1000, "distance_Å": {"r²SCAN": 0.709, "LDA": 0.707, "PBE0": 0.708, "ωB97M-V": 0.709, "Hartree–Fock": 0.712, "MP2": 0.71, "CCSD(T)": 0.71, "ZBL": 0.703, "Kr–C": 0.68, "Molière": 0.74}, "formulas'_errors_in_%_of_r²SCAN's_distance": {"ZBL": -0.7, "Kr–C": -4.1, "Molière": 4.4}, "of_the_methods_but_Hartree–Fock": {"spread_in_%_of_r²SCAN's_distance": 0.5, "against_ZBL": "all stop the atoms farther apart"}}, {"energy_eV": 3000, "distance_Å": {"r²SCAN": 0.507, "LDA": 0.506, "PBE0": 0.507, "ωB97M-V": 0.507, "Hartree–Fock": 0.508, "MP2": 0.507, "CCSD(T)": 0.508, "ZBL": 0.507, "Kr–C": 0.4917, "Molière": 0.532}, "formulas'_errors_in_%_of_r²SCAN's_distance": {"ZBL": -0.1, "Kr–C": -3.0, "Molière": 5.0}, "of_the_methods_but_Hartree–Fock": {"spread_in_%_of_r²SCAN's_distance": 0.3, "against_ZBL": "they disagree on the sign"}}]}, "momentum_transfer_cross_section": {"about": "The classical scattering integral of 1 − cos θ over the impact area, at that energy in the centre-of-mass frame, by our own quadrature. A calculated curve counts only where it's positive, so the pair's attraction is left out. The nuclear stopping is the energy that the moving atom loses to one at rest, integrated over the impact area, and so is that area times half its loss in a head-on collision. It's for the elements' mean masses, and leaves out electronic stopping.", "values": [{"energy_eV": 100, "area_Å²": {"r²SCAN": 5.75, "LDA": 5.68, "PBE0": 5.76, "ωB97M-V": 5.79, "MP2": 5.8, "CCSD(T)": 5.84, "ZBL": 5.48, "Kr–C": 4.88, "Molière": 5.33}, "formulas'_errors_in_%_of_r²SCAN's_area": {"ZBL": -4.7, "Kr–C": -15.2, "Molière": -7.4}, "nuclear_stopping": {"Zr on Ba": {"energy_in_the_laboratory_eV": 166, "eV_Å²": {"r²SCAN": 459.0, "ZBL": 438.0}}, "Ba on Zr": {"energy_in_the_laboratory_eV": 251, "eV_Å²": {"r²SCAN": 691.0, "ZBL": 659.0}}}}, {"energy_eV": 300, "area_Å²": {"r²SCAN": 3.6, "LDA": 3.57, "PBE0": 3.61, "ωB97M-V": 3.62, "MP2": 3.63, "CCSD(T)": 3.64, "ZBL": 3.41, "Kr–C": 3.13, "Molière": 3.55}, "formulas'_errors_in_%_of_r²SCAN's_area": {"ZBL": -5.4, "Kr–C": -13.1, "Molière": -1.5}, "nuclear_stopping": {"Zr on Ba": {"energy_in_the_laboratory_eV": 499, "eV_Å²": {"r²SCAN": 863.0, "ZBL": 817.0}}, "Ba on Zr": {"energy_in_the_laboratory_eV": 752, "eV_Å²": {"r²SCAN": 1300.0, "ZBL": 1230.0}}}}, {"energy_eV": 1000, "area_Å²": {"r²SCAN": 1.94, "LDA": 1.92, "PBE0": 1.94, "ωB97M-V": 1.94, "MP2": 1.94, "CCSD(T)": 1.95, "ZBL": 1.9, "Kr–C": 1.77, "Molière": 2.08}, "formulas'_errors_in_%_of_r²SCAN's_area": {"ZBL": -2.1, "Kr–C": -8.7, "Molière": 7.2}, "nuclear_stopping": {"Zr on Ba": {"energy_in_the_laboratory_eV": 1664, "eV_Å²": {"r²SCAN": 1550.0, "ZBL": 1510.0}}, "Ba on Zr": {"energy_in_the_laboratory_eV": 2505, "eV_Å²": {"r²SCAN": 2330.0, "ZBL": 2280.0}}}}, {"energy_eV": 3000, "area_Å²": {"r²SCAN": 1.04, "LDA": 1.03, "PBE0": 1.04, "ωB97M-V": 1.04, "MP2": 1.04, "CCSD(T)": 1.04, "ZBL": 1.02, "Kr–C": 0.961, "Molière": 1.14}, "formulas'_errors_in_%_of_r²SCAN's_area": {"ZBL": -1.4, "Kr–C": -7.4, "Molière": 9.7}, "nuclear_stopping": {"Zr on Ba": {"energy_in_the_laboratory_eV": 4993, "eV_Å²": {"r²SCAN": 2480.0, "ZBL": 2450.0}}, "Ba on Zr": {"energy_in_the_laboratory_eV": 7516, "eV_Å²": {"r²SCAN": 3740.0, "ZBL": 3690.0}}}}]}, "electronic_states": {"about": "In r²SCAN. The screening is the energy as a share of the bare nuclei's repulsion. The spin is the excess of electrons with one spin over those with the other, or 2S. Where S² is well over S(S + 1), the determinant mixes several spin states, and its spin needn't be the true ground state's. Other methods' spins are given where their lowest configuration's differs. A dipole is positive if the second atom's end is. The next configuration's energy is over the lowest's, and is given only where one that was run lies within 1 eV. It has to differ in its numbers of σ, π, δ or φ electrons, or of doubly filled orbitals.", "values": [{"distance_Å": 0.35, "screening": 0.0923, "electrons": "36 σ, 40 π, 16 δ, 4 φ", "spin": 0, "S²": 0.0, "highest_filled_level_eV": -4.82, "dipole_D": -3.54, "starts_tried": 8}, {"distance_Å": 0.4, "screening": 0.0725, "electrons": "36 σ, 40 π, 16 δ, 4 φ", "spin": 0, "S²": 0.0, "highest_filled_level_eV": -4.41, "dipole_D": -4.09, "starts_tried": 13}, {"distance_Å": 0.45, "screening": 0.0586, "electrons": "36 σ, 39 π, 17 δ, 4 φ", "spin": 2, "S²": 2.0, "highest_filled_level_eV": -3.63, "dipole_D": -3.5, "spin_in_other_methods": {"PBE0": 4, "ωB97M-V": 4, "Hartree–Fock": 4}, "next_configuration_eV": 0.1, "starts_tried": 25}, {"distance_Å": 0.5, "screening": 0.0484, "electrons": "36 σ, 38 π, 18 δ, 4 φ", "spin": 4, "S²": 6.01, "highest_filled_level_eV": -3.97, "dipole_D": -2.57, "next_configuration_eV": 0.2, "starts_tried": 38}, {"distance_Å": 0.6, "screening": 0.0333, "electrons": "36 σ, 40 π, 20 δ", "spin": 0, "S²": 0.0, "highest_filled_level_eV": -3.23, "dipole_D": -1.62, "next_configuration_eV": 0.23, "starts_tried": 23}, {"distance_Å": 0.7, "screening": 0.0227, "electrons": "38 σ, 41 π, 17 δ", "spin": 2, "S²": 2.31, "highest_filled_level_eV": -3.2, "dipole_D": -0.73, "next_configuration_eV": 0.61, "starts_tried": 24}, {"distance_Å": 0.8, "screening": 0.0158, "electrons": "38 σ, 42 π, 16 δ", "spin": 2, "S²": 2.01, "highest_filled_level_eV": -3.56, "dipole_D": 1.66, "starts_tried": 23}, {"distance_Å": 0.9, "screening": 0.0114, "electrons": "37 σ, 43 π, 16 δ", "spin": 2, "S²": 2.01, "highest_filled_level_eV": -2.93, "dipole_D": 3.2, "spin_in_other_methods": {"MP2": 0}, "next_configuration_eV": 0.36, "starts_tried": 20}, {"distance_Å": 1.0, "screening": 0.00847, "electrons": "37 σ, 43 π, 16 δ", "spin": 2, "S²": 2.01, "highest_filled_level_eV": -3.5, "dipole_D": 3.69, "spin_in_other_methods": {"LDA": 0, "MP2": 0}, "next_configuration_eV": 0.25, "starts_tried": 19}, {"distance_Å": 1.1, "screening": 0.0063, "electrons": "38 σ, 42 π, 16 δ", "spin": 2, "S²": 2.02, "highest_filled_level_eV": -3.65, "dipole_D": 3.04, "next_configuration_eV": 0.17, "starts_tried": 21}, {"distance_Å": 1.2, "screening": 0.00467, "electrons": "38 σ, 42 π, 16 δ", "spin": 2, "S²": 2.02, "highest_filled_level_eV": -4.23, "dipole_D": 1.9, "next_configuration_eV": 0.81, "starts_tried": 23}, {"distance_Å": 1.3, "screening": 0.00345, "electrons": "39 σ, 42 π, 15 δ", "spin": 4, "S²": 6.01, "highest_filled_level_eV": -3.86, "dipole_D": 0.76, "next_configuration_eV": 0.77, "starts_tried": 21}, {"distance_Å": 1.4, "screening": 0.00251, "electrons": "40 σ, 42 π, 14 δ", "spin": 4, "S²": 6.01, "highest_filled_level_eV": -3.82, "dipole_D": 0.53, "next_configuration_eV": 0.73, "starts_tried": 26}, {"distance_Å": 1.5, "screening": 0.0018, "electrons": "40 σ, 42 π, 14 δ", "spin": 4, "S²": 6.01, "highest_filled_level_eV": -3.76, "dipole_D": 0.69, "next_configuration_eV": 0.89, "starts_tried": 23}, {"distance_Å": 1.6, "screening": 0.00128, "electrons": "40 σ, 42 π, 14 δ", "spin": 4, "S²": 6.01, "highest_filled_level_eV": -3.29, "dipole_D": 0.77, "next_configuration_eV": 0.84, "starts_tried": 24}, {"distance_Å": 1.8, "screening": 0.000607, "electrons": "40 σ, 42 π, 14 δ", "spin": 4, "S²": 6.02, "highest_filled_level_eV": -2.68, "dipole_D": 1.13, "next_configuration_eV": 0.43, "starts_tried": 22}, {"distance_Å": 2.0, "screening": 0.000247, "electrons": "40 σ, 42 π, 14 δ", "spin": 4, "S²": 6.04, "highest_filled_level_eV": -2.45, "dipole_D": 1.85, "spin_in_other_methods": {"LDA": 0, "PBE0": 0, "ωB97M-V": 0, "Hartree–Fock": 6, "MP2": 0, "CCSD(T)": 0}, "next_configuration_eV": 0.19, "starts_tried": 22}, {"distance_Å": 2.2, "screening": 5.94e-05, "electrons": "40 σ, 42 π, 14 δ", "spin": 6, "S²": 12.01, "highest_filled_level_eV": -2.66, "dipole_D": 4.48, "spin_in_other_methods": {"LDA": 0, "PBE0": 0, "ωB97M-V": 0, "MP2": 0, "CCSD(T)": 0}, "next_configuration_eV": 0.05, "starts_tried": 22}, {"distance_Å": 2.4, "screening": -4.39e-05, "electrons": "40 σ, 42 π, 14 δ", "spin": 6, "S²": 12.0, "highest_filled_level_eV": -2.43, "dipole_D": 4.17, "spin_in_other_methods": {"LDA": 0, "PBE0": 4, "ωB97M-V": 0, "Hartree–Fock": 4, "MP2": 2, "CCSD(T)": 0}, "next_configuration_eV": 0.03, "starts_tried": 22}, {"distance_Å": 2.6, "screening": -9.44e-05, "electrons": "41 σ, 42 π, 13 δ", "spin": 4, "S²": 6.12, "highest_filled_level_eV": -2.92, "dipole_D": 4.08, "next_configuration_eV": 0.09, "starts_tried": 20}]}, "convergence_with_the_basis": [{"distance_Å": 0.5, "r²SCAN_eV": {"double_zeta": 3157.3, "triple_zeta": 3120.7, "quadruple_zeta": 3101.7}, "triple_over_quadruple_in_%": 0.6}, {"distance_Å": 1.0, "r²SCAN_eV": {"double_zeta": 278.1, "triple_zeta": 273.1, "quadruple_zeta": 271.0}, "triple_over_quadruple_in_%": 0.8}, {"distance_Å": 1.6, "r²SCAN_eV": {"double_zeta": 26.19, "triple_zeta": 25.84, "quadruple_zeta": 25.55}, "triple_over_quadruple_in_%": 1.1}, {"distance_Å": 2.0, "r²SCAN_eV": {"double_zeta": 4.228, "triple_zeta": 3.976, "quadruple_zeta": 3.895}, "triple_over_quadruple_in_%": 2.1}], "against_VASP": {"about": "How close VASP's PAW files can come. These are other runs than those above: r²SCAN without spin and with Fermi smearing of 0.3 eV, for the pair and its atoms, so that both codes treat spin and occupations alike. The values are free energies. VASP had its PBE-made files, a cubic box of 11 Å and the stated cutoff. Its error is against PySCF with all electrons, and includes those of its frozen cores, its overlapping spheres, its cutoff and its box, and that of PySCF's basis. The box's reached 3.5% in tests with Cs, at 3 eV. VASP's error is given as a percentage only where the all-electron repulsion is over 3 eV. A null is a run that didn't converge or finish, as VASP's may not where its spheres overlap far.", "values": [{"distance_Å": 1.0, "all_electrons_eV": 272.3, "VASP_eV": {"Zr_sv and Ba_sv at 400 eV": 198.3, "Zr_sv_GW and Ba_sv_GW at 900 eV": 281.2}, "error_in_%": {"Zr_sv and Ba_sv at 400 eV": -27.2, "Zr_sv_GW and Ba_sv_GW at 900 eV": 3.3}}, {"distance_Å": 1.1, "all_electrons_eV": 184.0, "VASP_eV": {"Zr_sv and Ba_sv at 400 eV": 149.4, "Zr_sv_GW and Ba_sv_GW at 900 eV": 190.9}, "error_in_%": {"Zr_sv and Ba_sv at 400 eV": -18.8, "Zr_sv_GW and Ba_sv_GW at 900 eV": 3.7}}, {"distance_Å": 1.2, "all_electrons_eV": 124.9, "VASP_eV": {"Zr_sv and Ba_sv at 400 eV": 125.9, "Zr_sv_GW and Ba_sv_GW at 900 eV": 129.7}, "error_in_%": {"Zr_sv and Ba_sv at 400 eV": 0.8, "Zr_sv_GW and Ba_sv_GW at 900 eV": 3.9}}, {"distance_Å": 1.3, "all_electrons_eV": 85.46, "VASP_eV": {"Zr_sv and Ba_sv at 400 eV": 100.8, "Zr_sv_GW and Ba_sv_GW at 900 eV": 88.4}, "error_in_%": {"Zr_sv and Ba_sv at 400 eV": 17.9, "Zr_sv_GW and Ba_sv_GW at 900 eV": 3.4}}, {"distance_Å": 1.4, "all_electrons_eV": 57.74, "VASP_eV": {"Zr_sv and Ba_sv at 400 eV": 72.03, "Zr_sv_GW and Ba_sv_GW at 900 eV": 59.24}, "error_in_%": {"Zr_sv and Ba_sv at 400 eV": 24.8, "Zr_sv_GW and Ba_sv_GW at 900 eV": 2.6}}, {"distance_Å": 1.5, "all_electrons_eV": 38.77, "VASP_eV": {"Zr_sv and Ba_sv at 400 eV": 49.29, "Zr_sv_GW and Ba_sv_GW at 900 eV": 39.41}, "error_in_%": {"Zr_sv and Ba_sv at 400 eV": 27.1, "Zr_sv_GW and Ba_sv_GW at 900 eV": 1.7}}, {"distance_Å": 1.6, "all_electrons_eV": 25.76, "VASP_eV": {"Zr_sv and Ba_sv at 400 eV": 32.84, "Zr_sv_GW and Ba_sv_GW at 900 eV": 25.99}, "error_in_%": {"Zr_sv and Ba_sv at 400 eV": 27.5, "Zr_sv_GW and Ba_sv_GW at 900 eV": 0.9}}, {"distance_Å": 1.8, "all_electrons_eV": 10.54, "VASP_eV": {"Zr_sv and Ba_sv at 400 eV": 13.55, "Zr_sv_GW and Ba_sv_GW at 900 eV": 10.55}, "error_in_%": {"Zr_sv and Ba_sv at 400 eV": 28.6, "Zr_sv_GW and Ba_sv_GW at 900 eV": 0.1}}, {"distance_Å": 2.0, "all_electrons_eV": 3.329, "VASP_eV": {"Zr_sv and Ba_sv at 400 eV": 4.729, "Zr_sv_GW and Ba_sv_GW at 900 eV": 3.342}, "error_in_%": {"Zr_sv and Ba_sv at 400 eV": 42.1, "Zr_sv_GW and Ba_sv_GW at 900 eV": 0.4}}, {"distance_Å": 2.2, "all_electrons_eV": 0.131, "VASP_eV": {"Zr_sv and Ba_sv at 400 eV": 0.843, "Zr_sv_GW and Ba_sv_GW at 900 eV": 0.153}}, {"distance_Å": 2.4, "all_electrons_eV": -1.116, "VASP_eV": {"Zr_sv and Ba_sv at 400 eV": -0.745, "Zr_sv_GW and Ba_sv_GW at 900 eV": -1.097}}]}, "notes_on_the_results": {"doubts": ["At 2.4, 2.6 Å a coupled-cluster amplitude is over 0.25, so one determinant describes the pair poorly, and MP2 and CCSD(T) are less sure there."]}, "run_times": ["a free atom's levels in PySCF, in r²SCAN and then Hartree–Fock, to choose its frozen core, 2 runs (1 atoms): 6 to 7 s each on 16 vCPUs (AMD EPYC).", "all-electron runs of a free atom in PySCF: a search of its configurations in r²SCAN, and then LDA, PBE0, ωB97M-V, Hartree–Fock, MP2 and CCSD(T), 2 runs (1 atoms): 74 to 171 s each on 16 vCPUs (Intel Xeon).", "all-electron runs of the pair at each distance in PySCF: a search of its configurations in r²SCAN, and then LDA, PBE0, ωB97M-V, Hartree–Fock, MP2 and CCSD(T) (2 atoms): 15,917 s on 32 vCPUs (AMD EPYC).", "a search of the pair's configurations, in all-electron Hartree–Fock in PySCF (2 atoms): 5,083 s on 16 vCPUs (AMD EPYC).", "all-electron runs of a free atom in PySCF, from each high-spin filling of its s and d orbitals: r²SCAN, LDA, PBE0, ωB97M-V, Hartree–Fock, MP2 and CCSD(T) (1 atoms): 260 s on 16 vCPUs (AMD EPYC).", "all-electron r²SCAN single points without spin in PySCF, of the pair and its atoms (2 atoms): 158 s on 16 vCPUs (AMD EPYC)."]}